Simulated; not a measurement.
{"formula": "LaY2Au2Zn2Si4", "space_group": "Immm", "property": "plasma frequency and Fermi velocity", "method": {"name": "r²SCAN", "program": "The DFT code and BoltzTraP2 26.3.1", "known_error": "In our tests on 28 metals, its plasma frequencies missed the measured ones by 13% in the median and were mostly too high, most of all in the magnets Fe and FeSn, at 1.7 and 2.6 times the measured."}, "notes": ["BoltzTraP2 interpolated the bands from 1149 irreducible k-points. The sums over the Fermi surface are at 300 K, without spin–orbit coupling. The plasma frequency is Drude's, unscreened. All electrons are taken to have one mean free path λ, which isn't calculated. Correlations that make electrons heavier are left out."], "structure": {"cell": {"a": 4.182, "b": 4.241, "c": 24.492}, "sites": [["La", "2a", 0, 0, 0], ["Y", "4j", 0.5, 0, 0.1466], ["Au", "4i", 0, 0, 0.2514], ["Zn", "4j", 0.5, 0, 0.404], ["Si", "4i", 0, 0, 0.451], ["Si", "4j", 0.5, 0, 0.3095]], "relaxed_in": "r²SCAN", "starting_structure": "a calculated one from the Open Quantum Materials Database"}, "values": {"plasma_frequency_eV": 3.83, "rms_fermi_velocity_1e5_m_per_s": 5.99, "resistivity_times_mean_free_path_1e-16_ohm_m2": 20.8, "lowest_plasma_frequency_eV": 3.69, "highest_plasma_frequency_eV": 4.02, "resistivity_times_mean_free_path_along_best_axis_1e-16_ohm_m2": 18.8, "resistivity_times_mean_free_path_along_worst_axis_1e-16_ohm_m2": 23.5}, "ground_state": {"method": "r²SCAN", "program": "dft", "energy_above_hull_meV_per_atom": 86, "magnetic_order": "none"}, "notes_on_the_results": {"notes": ["The plasma frequency is 4.02 eV along b, 3.78 along a and 3.69 along c, with a root mean square of 3.83. On their own k-mesh, these sums have 0.31 states per eV and atom at the Fermi level.", "The resistivity times λ is 18.8 × 10⁻¹⁶ Ω m² along b, 20.6 along a and 23.5 along c, with a harmonic mean of 20.8."]}, "run_times": {"this_property": ["r²SCAN single point with band energies, 7 runs (11 atoms, 200 k-points): from 11 s (bands at 320 k-points) to 21 s (bands at 1,149 k-points) on 16 vCPUs, summing to 1.8 min.", "BoltzTraP2, band interpolation and Boltzmann transport, 4 runs (11 atoms, 4 bands): from 5 s (82 irreducible k-points) to 12 s (1,149 irreducible k-points) on 4 vCPUs (AMD EPYC), summing to 31 s.", "Together these used 31 vCPU-minutes."]}}